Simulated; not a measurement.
{"formula": "WSe2", "space_group": "P6_3/mmc", "property": "point defect", "of": {"defect": "interstitial Ar"}, "method": {"name": "r²SCAN+rVV10 supercell at one k-point, searched from several starting structures in PBEsol, corrected for its size, and set against HSE06's band edges", "program": "VASP 6.6.1, with our DFT code for the band edges and the permittivity, and pydefect 0.10.1 for the correction", "known_error": "This sort of defect wasn't checked systematically, but donors' levels deeper than 0.1 eV were 0.4 eV from measured ones on average, and anion vacancies' 0.6 eV; formation energies were 0.5 eV off for Schottky and Frenkel pairs, nearly all in halides, and a like calculation of neutral oxygen vacancies was 0.8 eV off."}, "notes": ["Charges from +2 to −2 were calculated, in a supercell of 54 atoms whose images lie 9.9 Å apart. There, at one mean-value k-point, away from Γ, VASP relaxed 14 defect structures with PBEsol, and then, with r²SCAN+rVV10, the best at each charge that the defect held. A relaxation stops, often at its first step in the second functional, once it is predicted to gain under 4 meV more in the first or 8 meV in the second, and that gain is counted. One that runs out of steps may have up to 50 meV left. The size correction (after Kumagai and Oba) uses a static permittivity of 6.4 to 14.6 by axis.", "Only its likeliest places were calculated, so a lower one may have been missed. Only the nearest neighbours are listed, so longer bonds may be left out.", "The remaining notes are on the crystal's structure and ground state.", "The gap in r²SCAN+rVV10 is typically 20 to 30% too narrow, by our tests."], "caution": "Some of these results are doubtful; see the notes after them.", "values": {"stable_charges": null, "transition_levels": null, "formation_energy_with_fermi_level_at_valence_band_top_eV": null, "formation_energy_with_fermi_level_in_mid_gap_eV": null}, "structure": {"cell": {"a": 3.3, "c": 13.149}, "sites": [["W", "2c", "1/3", "2/3", 0.25], ["Se", "4f", "1/3", "2/3", 0.6233]], "relaxed_in": "r²SCAN+rVV10", "starting_structure": "a measured one from the Crystallography Open Database"}, "ground_state": {"method": "r²SCAN+rVV10", "program": "our DFT code", "energy_above_hull_meV_per_atom": 0, "magnetic_order": "none"}, "notes_on_the_results": {"notes": ["The band edges are HSE06's, by our DFT code, 1.5 eV apart. Aligned by the mean electrostatic potential, HSE06's valence-band top lies 0.18 eV below r²SCAN+rVV10's, and its conduction-band bottom 0.20 eV above r²SCAN+rVV10's, whose gap is 1.12 eV with the supercell's settings. These values leave out spin–orbit coupling, which narrows the ground state's gap by 0.08 eV. Unless it is said below, a deep level stays put while those edges move, so its depth changes by that edge's shift.", "The defect's levels aren't settled, since at a charge of +2 the whole cell rearranged. Started from the same rearrangement, the perfect supercell gains nothing that matters in PBEsol, so the rearrangement is the defect's own, and reaches too far for this cell.", "The study goes on without counting those runs of the defect, so none of the numbers below is settled. The states that are counted give no level in the gap.", "At a charge of 0, it has 6 Se at 2.76 Å.", "Formation energy, not settled: 3.48 eV with the Fermi level in mid-gap (3.48 eV at the valence-band top and 3.48 eV at the conduction-band bottom), under the conditions of growth that favour the defect most, with a chemical potential, counted from the element at 0 K, of 0.00 eV for Ar, in equilibrium with elemental Ar.", "At a charge of +2 at least one starting structure didn't settle, or rearranged the whole cell, and is left out.", "No functional gave this defect settled charges or levels, so there are none to compare.", "Across a series of dopants between the atoms in this crystal, r²SCAN+rVV10, HSE06 and DD-RSH-CAM mostly agree on the trend of the levels that all three give as values. Among 8 dopants, 18 pairs of those levels have the same charges and lie at least 5% of the gap apart in some functional, and all three put 17 of these pairs in the same order. That leaves out any level that one of them doesn't settle, on which they may agree less. On whether a dopant can turn positive, negative, both or neither anywhere in the gap, they agree for 10 of the 11 whose stable charges all three give."]}, "run_times": {"this_property": ["Our DFT code, r²SCAN single point, 2 runs (6 atoms): 4 s (363 k-points) and 6 s (98 k-points) on 4 vCPUs.", "Our DFT code, r²SCAN single point with band energies, 3 runs (6 atoms): from 4 s (98 k-points, bands at 27 k-points) to 15 s (243 k-points, bands at 4 k-points) on 4 vCPUs, summing to 28 s.", "Our DFT code, HSE06 single point with band energies (6 atoms, 128 k-points, bands at 3 k-points): 21 s on 16 vCPUs (AMD EPYC).", "Our DFT code, r²SCAN DFPT Γ-point phonons, permittivity and Born charges with their ground state (6 atoms, 128 k-points, further k-points of its own for the field's response): 44 s on 4 vCPUs (AMD EPYC 9R45).", "pydefect, finite-size charge corrections, 14 runs: 2 to 3 s each on 4 vCPUs, summing to 31 s.", "Its runs, timed or not, include those on the perfect crystal, and any on an element, but not those behind its hull of competing phases."]}}